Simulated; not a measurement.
{"formula": "NaAg2IrBr8", "space_group": "P-1", "property": "relaxed structure and formation energy", "method": {"name": "r²SCAN+rVV10", "program": "dft", "known_error": "On layered crystals in our tests, it missed measured formation enthalpies by 0.08 eV per atom and volumes by 1.9% on average. Its competing phases and elements may have used any of our builds. Put on one zero, their energies agreed within 0.13 meV per atom in nine of ten, but about one magnetic run in fifty ended in another state."}, "notes": ["The values with spin–orbit coupling rest on a further run, with no atom moved and the spins started along c. All the others leave it out.", "The hull is built from a list of measured and predicted phases of these elements, in the same method. Most of those were relaxed by a learned potential and then loosely by DFT, which in a few left the potential's cell as it was.", "In our tests the cohesive energies of 22 transition metals missed by 0.4 eV per atom on average, and a compound carries its elements' errors in proportion.", "A label such as Br1 counts that element's sites, in the structure's order.", "The formation energy is relative to bcc Na, fcc Ag, fcc Ir and solid Br₂.", "Our list of phases has no other structure of this formula, so none was compared.", "Without a U, r²SCAN+rVV10 can turn an insulating oxide or halide with moments into a metal.", "r²SCAN+rVV10 can give a metal moments that are too large, or that the real one lacks, and can choose the wrong order."], "caution": "Some of these results are doubtful; see the notes after them.", "values": {"formation_energy_eV_per_atom": -0.571, "energy_above_hull_meV_per_atom": 13, "cohesive_energy_eV_per_atom": 2.81, "band_gap_eV": 0.0, "states_at_fermi_level_per_eV_per_atom": 0.23, "unenhanced_sommerfeld_coefficient_mJ_per_K2_per_mol_of_atoms": 0.55, "density_g_per_cm3": 5.55, "volume_Å3_per_atom": 26.7, "magnetic_order": "antiferromagnetic", "kind_of_order_is_decided_in_this_method": true, "net_moment_μB_per_formula_unit": 0.0, "formation_energy_with_spin_orbit_eV_per_atom": -0.571, "band_gap_with_spin_orbit_eV": 0.0, "states_at_fermi_level_with_spin_orbit_per_eV_per_atom": 0.36, "dimensions_of_bonding": 2, "is_polar": false, "nearest_neighbours_Å": {"Ir–Br": 2.48, "Ag–Br": 2.57, "Na–Br": 2.9}, "neighbours": {"Na": "6 Br (2 at 2.90, 2 at 2.92 and 2 at 2.93 Å) [NaBr₆ octahedron, angles 75 to 105°]", "Ag": "6 Br at 2.57 to 3.10 Å [AgBr₆ octahedron, uneven bonds, angles 74 to 97°]", "Ir": "6 Br (4 at 2.48 and 2 at 2.50 Å) [IrBr₆ octahedron]", "Br1 and Br3": "1 Ir at 2.48 to 2.50 Å, 1 Ag at 2.72 to 2.73 Å and 1 Na at 2.92 to 2.93 Å", "Br2": "1 Ir at 2.48 Å and 2 Ag at 2.63 and 3.10 Å", "Br4": "2 Ag at 2.57 and 2.91 Å and 1 Na at 2.90 Å"}, "shortest_distances_of_other_pairs_Å": {"Ag–Ir": 3.8, "Na–Ag": 3.87, "Ag–Ag": 3.93}, "lowest_mixture_of_other_formulas": [{"formula": "Ag3Br4", "space_group": "C2/m", "share_of_atoms": 0.389, "formation_energy_eV_per_atom": -0.397, "structure_is_by_analogy": true}, {"formula": "IrBr3", "space_group": "C2/m", "share_of_atoms": 0.333, "formation_energy_eV_per_atom": -0.386, "structure_is_from": "the Materials Project"}, {"formula": "NaBr", "space_group": "Fm-3m", "share_of_atoms": 0.167, "formation_energy_eV_per_atom": -1.8, "structure_is_from": "the Materials Project"}, {"formula": "Br2", "share_of_atoms": 0.111}], "energy_above_that_mixture_meV_per_atom": 13}, "structure": {"cell": {"a": 6.256, "b": 6.681, "c": 8.114, "alpha": 92.1, "beta": 93.7, "gamma": 108.46}, "sites": [["Na", "1a", 0, 0, 0], ["Ag", "2i", 0.0017, 0.5131, 0.2426], ["Ir", "1b", 0, 0, 0.5], ["Br", "2i", 0.2337, 0.2367, 0.3052], ["Br", "2i", 0.2426, 0.7709, 0.4875], ["Br", "2i", 0.252, 0.2249, 0.7342], ["Br", "2i", 0.2773, 0.7248, 0.9855]], "relaxed_in": "r²SCAN+rVV10", "before_relaxation": {"source": "a calculated one from the Alexandria database", "space_group": "P-1", "cell": {"a": 6.599, "b": 6.867, "c": 8.355, "alpha": 92.61, "beta": 97.22, "gamma": 106.57}, "sites": [["Na", "1a", 0, 0, 0], ["Ag", "2i", 0.0025, 0.5155, 0.2409], ["Ir", "1b", 0, 0, 0.5], ["Br", "2i", 0.2155, 0.2279, 0.3198], ["Br", "2i", 0.2308, 0.7697, 0.4921], ["Br", "2i", 0.2411, 0.2152, 0.7411], ["Br", "2i", 0.2604, 0.7146, 0.9975]]}}, "notes_on_the_results": {"notes": ["DFT reaches this structure both by itself and after a learned potential has taken the relaxation's first steps. No distortion of lower symmetry was looked for, except any that an order of spins or orbitals brings, so the crystal may be unstable against one.", "The states at the Fermi level are averaged over about 0.1 eV. Its bands overlap so little that this average may be what gives it most of them, so they and the Sommerfeld coefficient are only rough.", "Through its 6 Br, Na shares edges with 4 Ag and 2 Ir. Through its 6 Br, Ag shares edges with 2 Na, 2 Ag and 2 Ir. Through its 6 Br, Ir shares edges with 2 Na and 4 Ag.", "The strongest bonds, judged by their lengths, form layers, and the shortest contact between those is Br–Br at 3.52 Å.", "Any gap is under 0.05 eV, as the valence and conduction bands touch or nearly do.", "With spin–orbit coupling it has no gap, as the valence and conduction bands overlap by at least 0.05 eV. Without it there is none, as they touch."]}, "run_times": {"relaxation_and_ground_state": ["The learned potential PET-MAD, first guess at the structure, which DFT may not use (12 atoms): 12 s on 4 vCPUs (AMD EPYC).", "r²SCAN+rVV10 single point, 31 runs: from 5 s (12 atoms, 32 k-points, spin-polarised) to 54 s (24 atoms, 32 k-points, spin-polarised, light settings) on 16 vCPUs, summing to 12 min.", "r²SCAN+rVV10 relaxation, 6 runs: from 8 s (12 atoms, 48 k-points, 5 steps) to 4.7 min (24 atoms, 144 k-points, spin-polarised, 6 steps) on 16 vCPUs, summing to 7.9 min.", "r²SCAN+rVV10 single point with band energies, 2 runs (24 atoms, 144 k-points, spin-polarised): 2.8 min (bands at 202 k-points) and 3.0 min (bands at 51 k-points) on 16 vCPUs (Intel Xeon).", "r²SCAN+rVV10 single point with density of states (24 atoms, 32 k-points, 256-point k-mesh for the density of states, spin-polarised): 85 s on 16 vCPUs (Intel Xeon).", "r²SCAN+rVV10+SOC single point with density of states (24 atoms, 32 k-points, 256-point k-mesh for the density of states): 5.0 min on 16 vCPUs (Intel Xeon).", "r²SCAN+rVV10+SOC single point with band energies (24 atoms, 32 k-points, bands at 13 k-points): 45 s on 16 vCPUs (AMD EPYC).", "Together these used 8.7 vCPU-hours."]}}